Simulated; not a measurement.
{"formula": "HgTe", "space_group": "F-43m", "property": "dilute substitutional solute", "of": {"solute": "Y"}, "method": {"name": "r²SCAN+rVV10 supercell, relaxed in a fixed cell and corrected for its strain", "program": "dft", "known_error": "In pure non-magnetic metals, plain r²SCAN missed 22 measured heats of solution by 0.13 eV on average and up to 0.5, 32 changes of volume by 0.6 Å³ and up to 3.8, with transition metals' the worst, and 18 bindings with a vacancy by 0.07 eV and up to 0.2, and all three heats at saturation were 0.3 to 0.7 eV too high; no compound was checked."}, "notes": ["One atom of Y took the place of one of Hg or Te in a supercell of 54 atoms that repeats every 13.8 Å, and the atoms were relaxed in the fixed cell. Each of two unlike sites was calculated.", "No site between the atoms was calculated. Each relaxation kept its starting symmetry, so a lower form with less would have been missed. Zero-point motion and the entropy of vibrations are left out.", "The values leave out spin–orbit coupling."], "caution": "Some of these results are doubtful; see the notes after them.", "values": {"heat_of_solution_from_its_element_eV": null, "heat_of_solution_at_saturation_eV": null, "change_of_volume_Å3_per_solute_atom": null}, "structure": {"cell": {"a": 6.526}, "sites": [["Hg", "4a", 0, 0, 0], ["Te", "4c", 0.25, 0.25, 0.25]], "relaxed_in": "r²SCAN+rVV10", "starting_structure": "a measured one from the Crystallography Open Database"}, "ground_state": {"method": "r²SCAN+rVV10", "program": "dft", "energy_above_hull_meV_per_atom": 0, "magnetic_order": "none"}, "notes_on_the_results": {"notes": ["With the Y on Hg, a check fails. The electrons or holes that it frees crowd the bands of so small a supercell, which can make its energy far too high. So the numbers below are only as calculated, and none counts as a value.", "Its heat of solution on Hg is −2.39 eV, counted from hcp Y (space group P6_3/mmc, ferromagnetic in r²SCAN+rVV10, unlike the real metal; the moments lower it by about 40 meV per atom), so dissolving it gives off heat. That is for the growth of the host that favours the solute most, with a chemical potential, counted from the element at 0 K, of −0.32 eV for Hg, in equilibrium with elemental Te. It would be 2.11 eV on Te, in the growth that favours each. At saturation the heat on Hg is 1.66 eV, with chemical potentials, counted from the elements at 0 K, of −3.73 eV for Y and 0.00 eV for Hg, in equilibrium with elemental Hg and solid Y₂Te₃ from the Materials Project. The higher that is, the less dissolves.", "Relaxing moves the nearest atoms: 4 Te by 0.12 Å outwards on average. By the cell's stress and the host's bulk modulus, each atom of Y would swell the crystal by 25.5 Å³, or 73% of a mean atom's volume. For the fixed cell's strain, 0.03 eV has been taken off its energy there. For so large a misfit, larger cells changed the heats by up to 0.2 eV in our tests. No moment was put on the solute.", "Only the neutral solute was calculated. The host's bands only touch or overlap slightly, so the real crystal may have a gap, and a charged solute may then cost less.", "The remaining notes are on the crystal's structure and ground state.", "The ground state's bands, in r²SCAN+rVV10, touch or overlap only slightly, and that functional can close a real gap."]}, "run_times": {"this_property": ["Choice of a supercell: 4 s on 16 vCPUs (AMD EPYC).", "r²SCAN+rVV10 single point, 3 runs (2 atoms, 15×15×15 k-mesh): 7 to 9 s each on 4 vCPUs (AMD EPYC), summing to 23 s.", "r²SCAN+rVV10 single point, 2 runs (54 atoms, 5×5×5 k-mesh): 1.8 min each on 16 vCPUs (AMD EPYC).", "r²SCAN+rVV10 relaxation in a fixed cell, 4 runs (54 atoms, 2×2×2 k-mesh, 4 steps): 31 to 35 s each on 16 vCPUs (AMD EPYC), summing to 2.2 min.", "Together these used 95 vCPU-minutes.", "Its runs, timed or not, include those on the perfect crystal, but not any shared ones behind its elements' energies and its competing phases."]}}